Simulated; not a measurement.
{"formula": "ThRh2", "space_group": "P6_3/mmc", "property": "electron–phonon coupling and superconductivity", "method": {"name": "Harmonic phonons and their coupling to the electrons by linear response in r²SCAN, without spin–orbit coupling, and then the isotropic Eliashberg equations, with an assumed μ* of 0.13, the conventional value (arXiv:cond-mat/9604124), which we take at the phonons' root mean square energy", "program": "dft", "known_error": "In our tests on 39 superconductors it gave 0.3 to 5.5 times the measured transition temperature, and typically 1.3 times, on 20 its λ was typically 1.5 times the value inferred from experiment, and a few metals that hardly superconduct, or don't, got transitions of up to 12 K."}, "notes": ["The mesh of phonons stands for a supercell 12 Å wide. The electrons' smearing of 0.4 eV, with which the phonons were calculated, can hide a weak charge-density wave. For the sums over the Fermi surface, the phonons and their coupling were interpolated onto a much denser mesh.", "With an eighth of the points on the mesh for the Fermi surface, λ comes out within 1%. The full mesh's density of states is within 3% of the converged one. The phonons' own mesh wasn't refined. At q = (0.5, 0, 0) and q = (0.5, 0, 0.5) in the reciprocal axes of the cell that is given, where a distortion would double the primitive cell, the phonons are merely interpolated, so an instability there could be missed.", "Spin–orbit coupling is left out, which may matter with Th.", "A transition temperature of zero means that none was found down to 0.1 K."], "values": {"electron_phonon_coupling_lambda": 0.26, "lambda_by_the_element_that_moves": {"Th": 0.1, "Rh": 0.16}, "three_lowest_branches_share_of_lambda_percent": 34, "most_strongly_coupled_share_of_the_zone_that_gives_half_of_lambda_percent": 17, "superconducting_temperature_K": 0.0, "superconducting_temperature_at_other_mu_star_K": {"0.10": 0, "0.16": 0}, "superconducting_temperature_anisotropic_K": 0.0, "sommerfeld_coefficient_with_phonon_enhancement_mJ_per_K2_per_mol_of_formula_units": 2.2, "states_of_both_spins_at_fermi_level_per_eV_per_atom": 0.25, "plasma_energy_eV": 2.5, "root_mean_square_fermi_speed_1e6_m_per_s": 0.42, "coupling_weighted_logarithmic_mean_phonon_energy_meV": 8.8, "coupling_weighted_root_mean_square_phonon_energy_meV": 11, "lambda_times_mean_square_phonon_energy_meV2": 32, "phonon_energy_below_which_half_of_lambda_lies_meV": 9.2, "highest_phonon_energy_meV": 20}, "structure": {"cell": {"a": 4.704, "c": 5.926}, "sites": [["Th", "2c", "1/3", "2/3", 0.25], ["Rh", "2a", 0, 0, 0], ["Rh", "2d", "1/3", "2/3", 0.75]], "relaxed_in": "r²SCAN", "starting_structure": "a measured one from the Crystallography Open Database"}, "ground_state": {"method": "r²SCAN", "program": "dft", "energy_above_hull_meV_per_atom": 16, "magnetic_order": "none"}, "run_times": {"this_property": ["r²SCAN single point, 2 runs (6 atoms): 7 s (100 k-points) and 16 s (1,089 k-points) on 4 vCPUs (Intel Xeon).", "r²SCAN relaxation (6 atoms, 448 k-points, 2 steps): 11 s on 4 vCPUs (Intel Xeon).", "r²SCAN DFPT electron–phonon coupling with its ground state, Boltzmann resistivity and Eliashberg equations (6 atoms, 486 k-points, 18-point q-mesh, 9,216-point fine k- and q-mesh): 10 min on 60 vCPUs (Intel Xeon).", "Together these used 10 vCPU-hours."]}}